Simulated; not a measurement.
{"compound": "Zn(tmeda)(OAc)2", "formula": "C10H22N2O4Zn", "g_per_mol": 299.7, "ligands_with_charges_guessed_from_their_bond_lengths": {"tmeda": "CN(C)CCN(C)C, bound by 2 N", "OAc": "CC(=O)[O-], bound by 1 O"}, "crystal": "The start is a measured structure (at 200 K, Brown et al., 2002, doi:10.1039/b202612k; COD 7114380). As it's used here, it's in C2/c and is made of molecules, with 2 C10H22N2O4Zn in a primitive cell.", "method": "Plane-wave PAW DFT in VASP 6.6.1, at 520 eV, without spin–orbit coupling. rev-vdW-DF2 relaxed the crystal, with its cell and in its starting symmetry unless a mode at Γ proved clearly unstable, and the free molecule. r²SCAN-D4, r²SCAN+rVV10 and, in all but the dearest crystals, PBE0-D4 are single points on those structures. The compound is taken to stay this crystal and to evaporate whole: melting, other crystal forms, the loss of a ligand and decomposition weren't calculated, so a value doesn't show that it can be sublimed. Each molecule is in a cube that keeps it over 9 Å from its images, with a dipole correction. The crystal's k-mesh is 2×2×2 for its energies, in a primitive cell of 7.2×8.3×12.2 Å. PBE0's exact exchange is cut off at 7 Å in both phases. No larger or smaller molecule was tried in the vapour. Its vibrations weren't calculated, so it has no vapour pressure, and the crystal's stability is untested.", "known_errors": ["In a check against measurements, rev-vdW-DF2 met our marks for enthalpies and temperatures, but missed our mark for changes between like compounds. They're mostly halides, carbonyls, cyclopentadienyls and β-diketonates, with no amide or alkoxide. Some vibrations, single points and gases' shapes were redone after its first scores.", "On 69 measured crystals the enthalpy's mean error was 13% in rev-vdW-DF2, 13% in r²SCAN-D4, 19% in r²SCAN+rVV10 and 11% in PBE0-D4, with biases of +8%, +3%, +17% and +3%. Part of that is the measurements', as two of one compound differ by 13% on average, in the 39 that have several. In rev-vdW-DF2 the change between 92 like pairs was off by 14 kJ/mol (81% of its mean size), with the right sign in 40 of the 53 changes of 10 kJ/mol or more.", "On 29, the kelvins at which a measured pressure is reached were off by 8%, 12%, 8% and 12%, in that order of methods, and the pressures by a mean 1.0, 1.6, 1.0 and 1.7 powers of ten. For the 16 metal-organics, hypothetical packings included, log10 of the calculated pressure over the measured one averaged +1.2, +1.9, +0.1 and +2.4, and 9 M(acac)3's entropies of sublimation were 12 to 20% too high, which r²SCAN+rVV10's high enthalpies offset.", "Hypothetical packings were off by 24% in 25 enthalpies and 15% in 6 temperatures, in rev-vdW-DF2. The worst temperature, ZrBr4's, was off by -44%.", "A second DFT program, our DFT code, repeated 44 early crystals' static energies on the same structures. It differed by a mean 1.5% in r²SCAN+rVV10, but was always lower in rev-vdW-DF2: by 4 to 7% for compounds with carbon, and by up to 18% for halides.", "In small crystals, 680 eV (six tested) or finer grids (five) moved the static energies by 0.6% at most. Another 3 Å on the least vacuum and the mesh's least repeat (eleven) moved them by up to 0.3%, or 2% in SbI3. A larger cell for the vibrations moved six crystals' entropies by up to 1.6%, and their lowest optical modes by up to 7%, but in 39 whose first cell had forces of over 0.04 eV/Å it moved the entropy by up to 6%, and in 17 of those a low mode by 10 to 58%. ", "For a random 30 early molecules of over 35 atoms, a longer search of the gas's shapes, from another seed, gained at most 0.6 kJ/mol (0.3% of the static energy). "], "spin": {"net_unpaired_electrons": "0", "about": "No other spin of the crystal's own molecule was calculated."}, "sublimation": [{"change": "Zn(tmeda)(OAc)2, crystal → Zn(tmeda)(OAc)2, gas", "static_energy_kJ_per_mol": {"rev-vdW-DF2": 139.4, "r²SCAN-D4": 127.2, "r²SCAN+rVV10": 142.8, "PBE0-D4": 121.0, "range": "21.8 kJ/mol, 16% of their mean size"}, "enthalpy_at_298_K_kJ_per_mol_guessed_as_2RT_less": {"rev-vdW-DF2": 134.5, "r²SCAN-D4": 122.3, "r²SCAN+rVV10": 137.8, "PBE0-D4": 116.1, "range": "21.7 kJ/mol, 17% of their mean size"}}], "parts_of_the_first_static_energy_kJ_per_mol": {"parting_the_rigid_molecules_in_rev-vdW-DF2": 153.5, "their_relaxing_in_the_gas_in_rev-vdW-DF2": -14.1, "the_D4_term_of_r²SCAN-D4": 63.9, "the_D4_term_of_PBE0-D4": 103.2}, "in_rev-vdW-DF2": {"mean_bonds_Å": {"measured": {"Zn–O": 2.052, "Zn–N": 2.14}, "relaxed_crystal": {"Zn–O": 1.978, "Zn–N": 2.122}, "gas": {"Zn–O": 2.16, "Zn–N": 2.213}}, "crystal": {"density_g_per_cm3": 1.513, "short_contacts_between_molecules_Å": {"O···H": 2.31, "H···H": 2.23, "C···H": 2.85}, "space_group": "C2/c", "hall_symbol": "-C 2yc", "cell_Å_and_degrees": [15.036, 7.221, 12.193, 90.0, 96.532, 90.0], "fractional_sites": "Zn 0.5000 0.6761 0.7500; O 0.8610 0.4025 0.7008; O 0.9658 0.2871 0.6029; N 0.5903 0.4620 0.7185; C 0.8965 0.3920 0.6127; C 0.8610 0.5006 0.5110; C 0.6628 0.4425 0.8105; C 0.6303 0.5014 0.6160; C 0.5333 0.2927 0.7072; H 0.8307 0.4047 0.4470; H 0.9159 0.5720 0.4754; H 0.8099 0.6002 0.5305; H 0.6342 0.4157 0.8880; H 0.7009 0.5724 0.8186; H 0.7083 0.3282 0.7939; H 0.6652 0.6354 0.6251; H 0.5770 0.5085 0.5466; H 0.6791 0.3933 0.5996; H 0.5749 0.1661 0.7163; H 0.9979 0.7922 0.6229"}, "gas": {"Zn(tmeda)(OAc)2": {"search": "The learned potential OrbMol-v2 relaxed 32 shaken starts, with any groups turned, and no other isomer tried. DFT relaxed the shape that it has in the crystal's start, and the potential's lowest. They ended within 0.3 kJ/mol.", "ligand_atoms_at_bonding_distance": "Zn has 2 N and 4 O", "dipole_D": 5.34, "structure_Å": "Zn -0.261 0.002 0.048; O -1.669 -1.628 0.046; O -1.554 1.650 0.546; O -0.964 -0.730 -1.859; O -0.230 0.738 2.078; N 1.261 1.321 -0.870; N 1.469 -1.340 0.368; C -1.712 -1.557 -1.227; C -1.142 1.577 1.752; C -2.661 -2.437 -2.002; C -1.742 2.468 2.811; C 1.586 2.447 0.023; C 0.754 1.837 -2.154; C 1.441 -2.468 -0.579; C 1.446 -1.853 1.750; C 2.426 0.437 -1.069; C 2.642 -0.473 0.137; H -2.205 -2.757 -2.948; H -3.557 -1.848 -2.250; H -2.969 -3.304 -1.405; H -2.500 1.890 3.363; H -2.231 3.340 2.360; H -0.975 2.780 3.532; H 0.686 3.060 0.159; H 2.392 3.071 -0.413; H 1.899 2.080 1.009; H -0.142 2.442 -1.961; H 0.470 0.998 -2.800; H 1.516 2.465 -2.657; H 1.388 -2.103 -1.613; H 0.543 -3.069 -0.385; H 2.340 -3.104 -0.456; H 0.531 -2.445 1.890; H 1.421 -1.011 2.452; H 2.328 -2.492 1.951; H 3.344 1.030 -1.260; H 2.235 -0.167 -1.969; H 3.559 -1.079 -0.009; H 2.791 0.132 1.045"}}}, "notes_on_the_results": {"doubts": ["In the gas Zn–O is over 6% from the crystal's length, so the molecule's own bonding changes as it leaves."]}, "run_times": ["r²SCAN single point on a molecule, to choose its spin, in VASP (39 atoms): 62 s on 16 vCPUs (AMD EPYC).", "rev-vdW-DF2 relaxation of a crystal and its cell in VASP (78 atoms): 1,164 s on 16 vCPUs (AMD EPYC).", "single points on a crystal, up to r²SCAN+rVV10, in VASP (78 atoms): 889 s on 16 vCPUs (AMD EPYC).", "single points on a crystal, up to PBE0, in VASP (78 atoms): 18,895 s on 16 vCPUs (AMD EPYC).", "rev-vdW-DF2 single point on a molecule in its crystal's shape, in VASP (39 atoms): 82 s on 16 vCPUs (AMD EPYC).", "a search of a molecule's shapes, with the learned potential OrbMol-v2 (39 atoms): 159 s on 8 vCPUs (AMD EPYC).", "rev-vdW-DF2 relaxation of a molecule in VASP, 2 runs (39 atoms): 444 to 1,091 s each on 16 vCPUs (AMD EPYC).", "single points on a molecule, up to r²SCAN+rVV10, in VASP (39 atoms): 410 s on 16 vCPUs (AMD EPYC).", "single points on a molecule, up to PBE0, in VASP (39 atoms): 241 s on 16 vCPUs (AMD EPYC)."]}